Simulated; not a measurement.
{"formula": "C12H8Br2GeN2", "space_group": "C2/c", "property": "refractive index and optical absorption", "method": {"name": "r²SCAN+rVV10 by independent particles, moved to HSE06's gap, without excitons, local fields, phonons or spin–orbit coupling", "program": "dft", "known_error": "In our tests on three crystals of molecules or rare-gas atoms the refractive index was 6 to 9% too high, partly because their relaxed cells are denser than the measured ones."}, "notes": ["Local fields, which are strong in a molecule or a molecular ion, would lower the index most along its bonds, and can halve the birefringence.", "The onsets rest on HSE06's gap, which is too narrow in such crystals, and leave out excitons, which lower a real edge and so take back much of that error, or reverse it. In our two tests, that gap lay 0.3 and 0.4 eV above the measured edge of absorption.", "Coordinates of k are in the reciprocal axes of the conventional cell."], "caution": "The crystal's structure or ground state is in some doubt; see the notes after the results.", "values": {"refractive_index_at_long_wavelengths": 2.07, "electronic_permittivity": 4.27, "refractive_index_at_589_nm": 2.22, "refractive_index_at_589_nm_by_polarisation": {"at 28° from a": 2.05, "along b": 2.17, "at 28° from c": 2.41}, "birefringence_at_long_wavelengths": 0.338, "birefringence_at_589_nm": 0.362, "abbe_number": null, "onset_of_direct_absorption_at_1_per_μm_eV": 2.37, "onset_above_band_gap_eV": 0.12, "onset_of_direct_absorption_at_10_per_μm_eV": 3.46, "direct_absorption_at_589_nm_per_μm": 0, "efficiency_of_an_ideal_solar_cell_0.5_μm_thick_by_direct_absorption_percent": 13.0}, "structure": {"cell": {"a": 11.124, "b": 14.456, "c": 7.247, "beta": 89.95}, "sites": [["N", "8f", 0.0597, 0.1735, 0.4082], ["H", "8f", 0.0632, 0.4893, 0.3907], ["H", "8f", 0.135, 0.1019, 0.6256], ["H", "8f", 0.1519, 0.3984, 0.6597], ["H", "8f", 0.1891, 0.2438, 0.8002], ["Ge", "4e", 0, 0.0606, 0.25], ["C", "8f", 0.032, 0.2567, 0.3345], ["C", "8f", 0.033, 0.4252, 0.3289], ["C", "8f", 0.0645, 0.3408, 0.4184], ["C", "8f", 0.1142, 0.1699, 0.5712], ["C", "8f", 0.1235, 0.3356, 0.5897], ["C", "8f", 0.1456, 0.2503, 0.6671], ["Br", "8f", 0.2, 0.0771, 0.0279]], "relaxed_in": "r²SCAN+rVV10", "starting_structure": "a measured one from the Crystallography Open Database"}, "ground_state": {"method": "r²SCAN+rVV10", "program": "dft", "energy_above_hull_meV_per_atom": 217, "magnetic_order": "none"}, "notes_on_the_results": {"notes": ["Every transition is moved up by 0.66 eV, which makes the least direct gap 2.34 eV, as in HSE06. The band gap in HSE06 is 2.25 eV, and without phonons nothing is absorbed between the two.", "The transition across r²SCAN+rVV10's least direct gap, at a point near k = (0.7, 0, 0.34), is forbidden or nearly so: its Kane energy 2|p|²/m is under 0.01 eV. The first transition at that point whose mean Kane energy is 1 eV or more lies 1.65 eV higher.", "Some polarisation reaches 1 per μm at 2.35 eV, and at 2.96 eV all of them do, a spread of 0.61 eV. The first polarisation lies at 33° from a and the last along c, 55° apart.", "Up to 9 eV, the mean ε₂, smoothed by 0.1 eV, has 5 peaks, of which the lowest in energy and the most prominent are 0.54 at 2.6 eV, 4.8 at 4.0 eV, 4.8 at 4.9 eV and 8.3 at 5.7 eV.", "The mean index rises by 0.0979 from 656 to 486 nm, for an Abbe number of 12.4, which doesn't count, since the crystal absorbs at or near those wavelengths.", "Sunlight (AM1.5G) offers 9.8 mA/cm² above the band gap of 2.25 eV, of which a film 500 nm thick on a mirror, with no reflection at its front, absorbs 7.3 by direct transitions. With only the radiative loss of a perfect absorber with that gap, a film's efficiency would be 13.0%.", "The remaining notes are on the crystal's structure and ground state.", "In our tests on crystals of molecules, so narrow a gap in r²SCAN+rVV10 was typically 25 to 40% narrower than HSE06's, which may itself be too narrow."]}, "run_times": {"this_property": ["HSE06 single point with band energies (50 atoms, 16 k-points, bands at 1 k-point): 17 s on 32 vCPUs (Intel Xeon).", "r²SCAN+rVV10 single point with independent-particle optics (50 atoms, 36 k-points, 227 bands, k·p interpolation between the k-points): 33 s on 16 vCPUs (AMD EPYC).", "r²SCAN+rVV10 single point with independent-particle optics (50 atoms, 36 k-points, 1 k-point for the optics, 68 empty bands): 16 s on 16 vCPUs (AMD EPYC).", "Together these used 22 vCPU-minutes."]}}